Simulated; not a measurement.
{"formula": "InTaVO6", "space_group": "C2/c", "property": "Bader charges", "method": {"name": "r²SCAN+U (U = 1 eV on V), with Bader's analysis of the density", "program": "our DFT code", "known_error": "In our tests on over 100 crystals, our DFT code's and VASP's mean charges of an element differed by 0.01 e in the median, and by about 0.3 e at most, in perchlorates, where our DFT code's match a calculation with all the electrons."}, "notes": ["A Bader charge is not an oxidation state: in a salt it's usually smaller, and in an alloy it also counts how the atoms share the space.", "Our own script averages the atoms' charges, and gives any maximum of the density on a bond between two like atoms of a non-metal or metalloid to those atoms.", "The values leave out spin–orbit coupling.", "The remaining notes are on the crystal's structure and ground state.", "r²SCAN+U can choose the wrong magnetic order, or give one to a crystal that really has none.", "A U can give moments to a compound with one d electron that really has none, as it does the metal SrVO₃, and VO₂, whose ions really pair.", "With a U, an order of the d orbitals can distort a crystal far more than it really does."], "values": {"mean_charges_e": {"In": 2.07, "Ta": 3.01, "V": 2.22, "O": -1.22}, "mean_basin_volumes_Å3": {"In": 11.8, "Ta": 8.9, "V": 6.8, "O": 12.7}}, "structure": {"cell": {"a": 5.05, "b": 8.907, "c": 9.199, "beta": 90.53}, "sites": [["In", "4a", 0, 0, 0], ["Ta", "4e", 0, 0.3387, 0.25], ["V", "4e", 0, 0.6657, 0.25], ["O", "8f", 0.1472, 0.4976, 0.6336], ["O", "8f", 0.1728, 0.1757, 0.6338], ["O", "8f", 0.1885, 0.1759, 0.1384]], "relaxed_in": "r²SCAN+U (U = 1 eV on V)", "starting_structure": "a calculated one from the Alexandria database"}, "ground_state": {"method": "r²SCAN+U", "program": "our DFT code", "energy_above_hull_meV_per_atom": 55, "magnetic_order": "ferromagnetic"}, "notes_on_the_results": {"notes": ["The remaining notes are on the crystal's structure and ground state.", "The crystal's relaxation began in space group P-31c with 18 atoms in the primitive cell, and didn't keep that symmetry."]}, "run_times": {"this_property": ["Our DFT code, r²SCAN+U single point with Bader charges (18 atoms, 240 k-points, spin-polarised): 37 s on 16 vCPUs (AMD EPYC)."]}}